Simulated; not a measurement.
{"formula": "Li5BiS4", "space_group": "Immm", "property": "refractive index and optical absorption", "method": {"name": "r²SCAN with spin–orbit coupling, by independent particles, with the shift that would give HSE06's gap without the coupling, and without excitons, local fields or phonons", "program": "dft", "known_error": "In our tests it missed 15 measured gaps of compounds of Tl, Pb or Bi by 0.4 eV on average, mostly too low, and eight refractive indices were 4% too high."}, "notes": ["Each transition is smeared by 0.1 eV, which limits how well an onset is placed.", "The remaining notes are on the crystal's structure and ground state.", "Without spin–orbit coupling, the gap in r²SCAN of a compound of Pb, Bi or Po can be far wider than the real one, as it is in PbTe and Bi₂Te₃.", "With spin–orbit coupling a gap in r²SCAN is usually too narrow, so it needn't be nearer the real one than the gap without."], "caution": "The crystal's structure or ground state is in some doubt; see the notes after the results.", "values": {"refractive_index_at_long_wavelengths": 2.51, "electronic_permittivity": 6.32, "refractive_index_at_589_nm": 2.99, "refractive_index_at_589_nm_by_polarisation": {"along a": 3.03, "along b": 3.18, "along c": 2.74}, "birefringence_at_long_wavelengths": 0.091, "birefringence_at_589_nm": 0.442, "abbe_number": null, "onset_of_direct_absorption_at_1_per_μm_eV": 2.2, "onset_above_band_gap_eV": 0.34, "onset_of_direct_absorption_at_10_per_μm_eV": 2.96, "direct_absorption_at_589_nm_per_μm": 0, "efficiency_of_an_ideal_solar_cell_0.5_μm_thick_by_direct_absorption_percent": 15.1}, "structure": {"cell": {"a": 3.937, "b": 7.223, "c": 13.436}, "sites": [["Li", "2a", 0, 0, 0], ["Li", "8l", 0, 0.2099, 0.3214], ["Bi", "2d", 0.5, 0, 0.5], ["S", "4h", 0, 0.2732, 0.5], ["S", "4j", 0.5, 0, 0.2865]], "relaxed_in": "r²SCAN", "starting_structure": "a calculated one from the Materials Project"}, "ground_state": {"method": "r²SCAN", "program": "dft", "energy_above_hull_meV_per_atom": 53, "magnetic_order": "none"}, "notes_on_the_results": {"notes": ["Every transition is moved up by 0.34 eV, which without the coupling would make the least direct gap 2.70 eV, as in HSE06. The coupling narrows r²SCAN's least direct gap by 0.50 eV, to 1.86 eV, which the shift makes 2.20 eV. It narrows r²SCAN's band gap by 0.57 eV, and the same change turns the 2.44 eV in HSE06 into 1.87 eV.", "The polarisations' onsets lie close together: their spread, from where one reaches 1 per μm to where all do, is 0.07 eV.", "Up to 9 eV, the mean ε₂, smoothed by 0.1 eV, has peaks of 9.3 at 3.6 eV, 8.2 at 4.5 eV, 7.3 at 5.6 eV and 6.0 at 7.2 eV.", "The mean index rises by 0.0677 from 656 to 486 nm, for an Abbe number of 29.5, which doesn't count, since the crystal absorbs at or near those wavelengths.", "Sunlight (AM1.5G) offers 17.9 mA/cm² above the band gap of 1.87 eV, of which a film 500 nm thick on a mirror, with no reflection at its front, absorbs 10.6 by direct transitions. With only the radiative loss of a perfect absorber with that gap, a film's efficiency would be 15.1%. With so indirect a gap a real film also absorbs with a phonon's help, as silicon does, and could be far more efficient.", "Without the coupling, by the same functional and shift, absorption would reach 1 per μm at 2.70 eV, which is 0.26 eV above its band gap of 2.44 eV; the spread between polarisations would be 0.74 eV; the index at 589 nm would be 2.64; a film's efficiency would be 7.5%.", "The remaining notes are on the crystal's structure and ground state.", "Learned potentials relaxed some other structures of this formula and put them higher, and DFT didn't calculate them, so one may still be lower."]}, "run_times": {"this_property": ["r²SCAN single point (10 atoms, 48 k-points): 6 s on 4 vCPUs (AMD EPYC).", "HSE06 single point with band energies (10 atoms, 48 k-points, bands at 2 k-points): 12 s on 16 vCPUs (Intel Xeon).", "r²SCAN+SOC single point with band energies (10 atoms, 48 k-points, with a search for the band edges over many further k-points): 7 s on 16 vCPUs (Intel Xeon).", "r²SCAN+SOC single point with independent-particle optics (10 atoms, 135 k-points, 8,640-point k-mesh for the optics, 130 bands): 11 min on 16 vCPUs (Intel Xeon).", "r²SCAN single point with independent-particle optics (10 atoms, 135 k-points, 8,640-point k-mesh for the optics, 65 bands): 54 s on 16 vCPUs (Intel Xeon).", "r²SCAN single point with independent-particle optics (10 atoms, 96 k-points, 48-point k-mesh for the optics, 65 bands, k·p interpolation between the k-points): 57 s on 4 vCPUs (Intel Xeon).", "Together these used 3.2 vCPU-hours."]}}